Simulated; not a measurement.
{"formula": "ScVFe2", "space_group": "P4/mmm", "property": "magnetic moments under pressure", "method": {"name": "r²SCAN, from cells of slightly less and more volume with the shape and atoms relaxed, at 0 K", "program": "dft", "known_error": "In our tests of r²SCAN on three strongly magnetic metals, the net moment's fall with pressure was within 12% of the measured one in two of them, but three times too small in YFe₂, and in 29 crystals whose d ln m/d ln V was 1 or more, another meta-GGA found no magnetic order in half, and typically differed by a factor of two in the rest."}, "notes": ["The remaining notes are on the crystal's structure and ground state.", "r²SCAN puts the magnetic metals Cr, Fe and Co too low in energy beside many of their compounds, so one that has been made can seem unstable, most of all where that element is among its competing phases.", "r²SCAN can give a metal moments that are too large, or that the real one lacks, and can choose the wrong order."], "values": {"log_moment_slope_with_log_volume": 1.58, "hydrostatic_bulk_modulus_GPa": 94.0}, "structure": {"cell": {"a": 3.019, "c": 6.39}, "sites": [["Sc", "1a", 0, 0, 0], ["V", "1b", 0, 0, 0.5], ["Fe", "2h", 0.5, 0.5, 0.2846]], "relaxed_in": "r²SCAN", "starting_structure": "a calculated one from the Alexandria database"}, "ground_state": {"method": "r²SCAN", "program": "dft", "energy_above_hull_meV_per_atom": 126, "magnetic_order": "ferrimagnetic"}, "notes_on_the_results": {"notes": ["With 2% less and more volume (steps of 0.02 in ln V), and the shape and atoms relaxed, in the same magnetic order, the pressure changes by +1.88 and −1.88 GPa, which is a bulk modulus of 94.0 GPa. Each 1% of volume changes a by 0.31% and c by 0.39%.", "The integral of the spin density's size, which is 1.99 μB per atom, changes by −3.37% when squeezed and by +2.94% when stretched, so d ln m/d ln V is 1.58. The net moment changes by −0.087 and +0.059 μB per formula unit."]}, "run_times": {"this_property": ["r²SCAN relaxation in a fixed cell, 5 runs (4 atoms, 3,388 k-points, spin-polarised): from 10 s (1 step) to 26 s (3 steps) on 16 vCPUs, summing to 91 s."]}}